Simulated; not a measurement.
{"formula": "Sr2BiNiO6", "space_group": "I4/m", "property": "magnetic ordering temperature, exchange couplings and magnons", "method": {"name": "r²SCAN+U (U = 2.4 eV on Ni) fit to collinear orders' energies, with a classical Monte Carlo", "program": "The DFT code and UppASD 6.0.2", "known_error": "On oxides and fluorides with a U it was mostly too low, and came within a quarter of the measured ordering temperature for 7 of 9 in our first test but only 1 of 11 in a second, where it gave 0.1 to 2 times the measured one, and it was far too high for a ferromagnetic iodide."}, "notes": ["The couplings are from the energies of collinear orders, with the relaxed crystal held. 14 runs were made, in cells of up to 40 atoms. The k-meshes have 36 to 90 points.", "The Curie–Weiss temperature is much rougher than an ordering temperature, and can have the wrong sign where couplings compete.", "A coupling's neighbours are the number of such pairs that an atom of its first site has, on average.", "With the same couplings, quantum spins S would have mean-field and Curie–Weiss temperatures (S + 1)/S times as large as these classical ones.", "With a U the couplings and magnons may still be too strong. Classical spins order too low, which can hide that in the temperature.", "The values leave out spin–orbit coupling.", "The remaining notes are on the crystal's structure and ground state.", "In our tests on oxides, the gap in r²SCAN with a U missed measured ones by 0.5 eV on average, and was about as often too wide as too narrow.", "r²SCAN+U can choose the wrong magnetic order, or give one to a crystal that really has none."], "caution": "Some of these results are doubtful; see the notes after them.", "structure": {"cell": {"a": 5.524, "c": 8.447}, "sites": [["Sr", "4d", 0, 0.5, 0.25], ["Bi", "2a", 0, 0, 0], ["Ni", "2b", 0, 0, 0.5], ["O", "4e", 0, 0, 0.2448], ["O", "8h", 0.2052, 0.322, 0]], "relaxed_in": "r²SCAN+U (U = 2.4 eV on Ni)", "starting_structure": "a calculated one from the Alexandria database"}, "values": {"curie_temperature_K": 38, "mean_field_temperature_K": 54, "curie_weiss_temperature_K": 54, "model_keeps_the_order": true, "magnon_bandwidth_meV": 44, "spin_wave_stiffness_meV_Å2": 118, "exchange_stiffness_pJ_per_m": 0.37, "mean_spins_with_what_they_induce_μB": {"Ni": 1.0}, "chief_couplings": [{"pair": "Ni–Ni", "distance_Å": 5.75, "neighbours": 8, "J_meV": 0.82}, {"pair": "Ni–Ni", "distance_Å": 8.45, "neighbours": 2, "J_meV": 3.74}]}, "ground_state": {"method": "r²SCAN+U", "program": "dft", "energy_above_hull_meV_per_atom": 57, "magnetic_order": "ferromagnetic"}, "notes_on_the_results": {"notes": ["They are fitted to E = −Σ J e·e over pairs of unit vectors, so a positive J favours parallel spins. There are 4 couplings, out to 8.4 Å, which take in those of longer bonds. Of the couplings, 2 are too small to tell from none, and taken as none. The fit misses the energies by 0.63 meV per spin, where those energies span 11 meV per spin. So large a misfit could hide weak couplings that matter, so the results are rough.", "All of one atom's couplings add up to: Ni +14.1 meV.", "In the model this order is stable against every small turn, so no spiral, canting or other order lies lower.", "The magnons are from linear spin-wave theory without anisotropy. Their stiffness is the geometric mean of three principal values that run from 50 to 650 meV Å².", "The remaining notes are on the crystal's structure and ground state.", "The gap depends on the magnetic order: on the k-points of the final runs in r²SCAN+U, an order with opposed spins at +1.9 meV per Ni has a gap about 0.5 eV wider than the given order's."]}, "run_times": {"this_property": ["r²SCAN+U single point, 12 runs (spin-polarised): from 13 s (20 atoms, 72 k-points) to 37 s (40 atoms, 54 k-points) on 16 vCPUs (AMD EPYC), summing to 4.3 min.", "r²SCAN+U single point, 2 runs (20 atoms, 72 k-points, spin-polarised): 26 s each on 4 vCPUs (AMD EPYC).", "UppASD, classical Heisenberg Monte Carlo temperature scan with the model's ground state and spin waves (1 spin and 5 couplings per cell, supercells of some thousands of spins): 25 s on 16 vCPUs (AMD EPYC).", "Together these used 79 vCPU-minutes."]}}